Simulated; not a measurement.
{"series": "The resistivity of Ir in place of an atom in conductors for wiring (those whose own defects typically add over 60 µΩ·cm per at.%)", "what_changes": "the conductor, and the site in a compound", "about": "These values are gathered from the members' own records, and the series may have further members that aren't given here. A pair of members is compared in the methods that have both. The methods disagree on it if two put it in opposite orders, each by more than any stated margin, and it's otherwise too close to tell if one is within that margin. Signs are counted likewise. A percentage is null where the mean size is within the margin. Agreement between methods doesn't show that they're right.", "quantities": [{"quantity": "the added resistivity in the dilute limit, in µΩ·cm per at.%, as a mean over directions", "methods_and_checks": ["The cold residual resistivity of a lone relaxed defect, by plane-wave PAW DFT, with no spin–orbit coupling. This method passed its lab check on elemental metals. The main method differed from the measured residual resistivities of 67 solutes and vacancies, in 12 elemental metals, by 30% on average, where our limit for passing is 35%. The 6 vacancies were off by a factor of 1.6 on average (5 too high), and the 12 solutes in cobalt by a factor of 1.6 on average (11 too low). The worst was a magnetic solute, too low by a factor of 4.9 in r²SCAN, but within a quarter in three other functionals. The main method differed from 6 less certain values, among them Ru's only two, by a factor of 2.3 on average. We found no measurement for Rh, Ir or a compound."], "members": [{"member": "CoSi: Ir on the Co site", "note": "Its final runs have a smearing of 0.03 eV, in place of our usual 0.1, unless this note says otherwise. Defects add very much in this crystal, as they do in semimetals. The value is only the slope at vanishing concentration, with the pure, cold crystal's Fermi level. A whole at.% would shift and blur the bands, and may add far less, as it may at room temperature. The small cell's value is 20% lower, so the large one's may not have converged. Spin–orbit coupling, which these values lack, raises the small cell's by 22%. In r²SCAN, PBEsol, RPBE and LAK the program warns that the defect's disturbance fills the supercell.", "r²SCAN": 46.6, "PBEsol": 35.0, "RPBE": 36.0, "LAK": 66.2}, {"member": "CoSi: Ir on the Si site", "note": "Its final runs have a smearing of 0.03 eV, in place of our usual 0.1, unless this note says otherwise. Defects add very much in this crystal, as they do in semimetals. The value is only the slope at vanishing concentration, with the pure, cold crystal's Fermi level. A whole at.% would shift and blur the bands, and may add far less, as it may at room temperature. In r²SCAN its runs keep a smearing of 0.1 eV, since with 0.03 a fifth or more of the host's atoms have a moment, so the value may depend on the smearing, even by half or more. In r²SCAN it lies 0.8 eV above two separate defects, Ir on the Co site and Co on the Si site, so it's probably only metastable against parting into those. It has a moment only in r²SCAN, and r²SCAN tends to overstate metals' moments.", "r²SCAN": 925.0, "PBEsol": 840.0, "RPBE": 811.0}, {"member": "MoSi2: Ir on the Mo site", "note": "Defects add very much in this crystal, as they do in semimetals. The value is only the slope at vanishing concentration, with the pure, cold crystal's Fermi level. A whole at.% would shift and blur the bands, and may add far less, as it may at room temperature. In r²SCAN, PBEsol, RPBE and LAK the program warns that the defect's disturbance fills the supercell.", "r²SCAN": 170.0, "PBEsol": 128.0, "RPBE": 143.0, "LAK": 237.0}, {"member": "MoSi2: Ir on the Si site", "note": "Defects add very much in this crystal, as they do in semimetals. The value is only the slope at vanishing concentration, with the pure, cold crystal's Fermi level. A whole at.% would shift and blur the bands, and may add far less, as it may at room temperature.", "r²SCAN": 409.0, "PBEsol": 346.0, "RPBE": 371.0, "LAK": 509.0}], "agreement": {"margin": 0.1, "PBEsol against r²SCAN": {"on_each_member's_sign": {"agree": 4, "disagree": 0}, "on_each_pair's_order": {"agree": 6, "disagree": 0}, "mean_difference": -50.4, "mean_absolute_difference_as_percent_of_the_mean_size": 13.0, "mean_absolute_difference_in_changes_between_members_as_percent_of_their_mean_size": 8.4}, "RPBE against r²SCAN": {"on_each_member's_sign": {"agree": 4, "disagree": 0}, "on_each_pair's_order": {"agree": 6, "disagree": 0}, "mean_difference": -47.4, "mean_absolute_difference_as_percent_of_the_mean_size": 12.2, "mean_absolute_difference_in_changes_between_members_as_percent_of_their_mean_size": 11.2}, "LAK against r²SCAN": {"on_each_member's_sign": {"agree": 3, "disagree": 0}, "on_each_pair's_order": {"agree": 3, "disagree": 0}, "mean_difference": 62.2, "mean_absolute_difference_as_percent_of_the_mean_size": 29.8, "mean_absolute_difference_in_changes_between_members_as_percent_of_their_mean_size": 22.2}}}]}